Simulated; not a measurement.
{"formula": "TlNO2", "space_group": "P3_121", "property": "effective masses", "method": {"name": "r²SCAN without spin–orbit coupling or phonons, as the bare bands' conductivity masses, averaged over each edge's carriers at 300 K", "program": "The DFT code and BoltzTraP2 26.3.1", "known_error": "In our tests against HSE06 with spin–orbit coupling, r²SCAN's mean masses were 8% off for the electrons of 12 semiconductors and 13% off for the holes of nine, which were mostly too light."}, "notes": ["A carrier's mass is the harmonic mean over directions.", "The distance to the next band is the least at one k-point, among the states within 0.1 eV of the edge.", "Spin–orbit coupling on its heavy atoms can change the masses markedly.", "Coordinates of k are in the reciprocal axes of the conventional cell.", "The remaining notes are on the crystal's structure and ground state.", "The gap in r²SCAN is typically 20 to 30% too narrow, by our tests."], "values": {"electron_mass_mₑ": 1.2, "electron_masses_by_direction_mₑ": {"in the ab plane": 0.94, "along c": 2.1}, "electron_density_of_states_mass_mₑ": 1.2, "effective_density_of_conduction_states_at_300_K_per_cm3": 3.2e+19, "conduction_bottom_at": "Γ", "distance_to_the_next_conduction_band_eV": 0.39, "hole_mass_mₑ": 2.9, "hole_masses_by_direction_mₑ": {"in the ab plane": 3.5, "along c": 2.1}, "hole_density_of_states_mass_mₑ": 7.5, "effective_density_of_valence_states_at_300_K_per_cm3": 5.2e+20, "valence_top_at": "near k = (0.03, 0, 0.26)", "distance_to_the_next_valence_band_eV": 0.04}, "structure": {"cell": {"a": 5.564, "c": 7.343}, "sites": [["Tl", "3a", 0.2953, 0, "1/3"], ["N", "3b", 0.3103, 0, "5/6"], ["O", "6c", 0.123, 0.4933, 0.0475]], "relaxed_in": "r²SCAN", "starting_structure": "a calculated one from the Materials Project"}, "ground_state": {"method": "r²SCAN", "program": "dft", "energy_above_hull_meV_per_atom": 143, "magnetic_order": "none"}, "run_times": {"this_property": ["r²SCAN single point with band energies, 3 runs (12 atoms, 48 k-points): from 6 s (bands at 1 k-point) to 14 s (bands at 30 k-points) on 4 vCPUs (AMD EPYC), summing to 32 s.", "r²SCAN single point with band energies, 4 runs (12 atoms, 48 k-points): from 11 s (bands at 225 k-points) to 15 s (bands at 320 k-points) on 16 vCPUs (AMD EPYC), summing to 52 s.", "BoltzTraP2, band interpolation and Boltzmann transport (12 atoms, 5 bands, 511 irreducible k-points): 23 s on 4 vCPUs (AMD EPYC).", "Together these used 18 vCPU-minutes."]}}